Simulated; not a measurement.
{"formula": "Fe2MnAl", "space_group": "P4/mmm", "property": "magnetic ground state among collinear orders", "method": {"name": "r²SCAN", "program": "dft", "known_error": "On metals of V to Ni other than oxides and halides in our tests, it told rightly whether a magnet has a net moment or is an antiferromagnet in 82 of 96, made strong magnets' net moments 14% too large on average, and gave moments to 13 of 22 that have no magnetic order. Its competing phases and elements may have used any of our builds. Put on one zero, their energies agreed within 0.13 meV per atom in nine of ten, but about one magnetic run in fifty ended in another state."}, "notes": ["The moments are spins alone, and a site's is that within a sphere whose radius is about 0.4 of its atom's shortest bond.", "Moments that are too large can reverse the polarisation's sign, as they do in iron.", "r²SCAN puts the magnetic metals Cr, Fe and Co too low in energy beside many of their compounds, so one that has been made can seem unstable, most of all where that element is among its competing phases.", "In our tests r²SCAN made most magnetic metals' net moments too large, a few by over half. A weak moment can be several times too large, and even a large one may not be real."], "caution": "Some of these results are doubtful; see the notes after them.", "values": {"magnetic_order": "ferrimagnetic", "kind_of_order_is_decided_in_this_method": false, "net_moment_μB_per_formula_unit": 3.81, "magnetisation_T": 0.86, "site_moments_μB": {"Fe": [2.71, -2.48], "Mn": 3.57}, "spin_polarisation_at_fermi_level_percent": -18, "list_of_orders": [{"order": "the ground state's order (spins opposed in none of the Fe–Fe pairs at 2.64 Å, half of the Fe–Mn pairs at 2.65 Å and all of the Fe–Fe pairs at 3.60 Å)", "energy_meV_per_magnetic_atom": -46}, {"order": "spins opposed in none of the Fe–Fe pairs at 2.64 Å, none of the Fe–Mn pairs at 2.65 Å and all of the Fe–Fe pairs at 3.60 Å", "energy_meV_per_magnetic_atom": -18.8}, {"order": "parallel spins", "energy_meV_per_magnetic_atom": 0}, {"order": "Fe opposed to Mn (spins opposed in none of the Fe–Fe pairs at 2.64 Å, all of the Fe–Mn pairs at 2.65 Å and none of the Fe–Fe pairs at 3.60 Å)", "energy_meV_per_magnetic_atom": 31}, {"order": "spins opposed in all of the Fe–Fe pairs at 2.64 Å, half of the Fe–Mn pairs at 2.65 Å and none of the Fe–Fe pairs at 3.60 Å", "energy_meV_per_magnetic_atom": 54}]}, "measured": ["Measured on Fe2MnAl (L2_1, Fm-3m): saturation moment per atom 0.395 μB.", "Measured on MnFe2Al (Fm-3m): saturation moment per atom 0.3425 μB (2 K, spontaneous magnetization).", "Measured on MnAlFe2 (Fm-3m): saturation moment per atom 0.395 μB (magnetization)."], "structure": {"cell": {"a": 2.645, "c": 7.348}, "sites": [["Fe", "2g", 0, 0, 0.2552], ["Mn", "1c", 0.5, 0.5, 0], ["Al", "1d", 0.5, 0.5, 0.5]], "relaxed_in": "r²SCAN", "starting_structure": "a calculated one from the Open Quantum Materials Database"}, "ground_state": {"method": "r²SCAN", "program": "dft", "energy_above_hull_meV_per_atom": 141}, "notes_on_the_results": {"notes": ["By their coarse meshes of k-points, the list's energies can be several meV off.", "The polarisation is averaged over about 0.1 eV, and is negative since it favours the minority spin.", "Another structure of this formula, one from the Materials Project in space group F-43m, lies 127 meV per atom below the crystal.", "Another structure of this formula, one from the Materials Project in space group I4/mmm, lies 56 meV per atom below the crystal.", "The magnetic order is undecided, since most of the net moment is that of Mn spins, alone or in chains or layers, on which the other spins' couplings largely cancel, and no order was obtained that differs only in that these alternate. The values are for the one that ends lowest. Spins are opposed in half of the Fe–Mn pairs at 2.65 Å and in all of the Fe–Fe pairs at 3.60 Å.", "This is the lowest state found from 20 collinear starts. The list's distances and energies, per Fe or Mn atom, are from rougher runs with fewer k-points, on one structure close to the final one. With the two compared states relaxed and with the full k-points, this state lies 38 meV per Fe or Mn atom below parallel spins. The list leaves out further states, from +28 up.", "By our own fit to the orders' energies, the couplings compete. So a non-collinear order, which this search leaves out, may be lower.", "In its magnetic order, a distortion shifts atoms by up to 0.01 Å, which is averaged out in the structure that is given."]}}